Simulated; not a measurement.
{"formula": "Fe5Pt", "space_group": "Cmmm", "property": "surface energy and work function", "of": {"face": "(0 0 1)", "terminations": ["Fe2Pt, with 3 Fe at 2.06 Å beneath it as cut", "3 Fe, with Fe2Pt at 2.06 Å beneath it as cut"]}, "method": {"name": "r²SCAN on a slab", "program": "dft", "known_error": "In our r²SCAN tests on four faces of Fe and Ni, work functions were 0.25 to 1.0 eV too low, and Fe's mean surface energy matched measurement; other magnets' are untested."}, "notes": ["The slab was started in the crystal's magnetic order, and no other was tried at the face.", "The surface stress is rough: in our test on one face of a metal, it went from 0.8 to 1.9 N/m with the mesh and the thickness.", "The moments are sizes, for each element's outermost atoms, however deep those lie. Each is within a sphere whose radius is about 0.4 of its atom's shortest bond, so a change in that bond at the face changes the value by that alone.", "The cut breaks 43.8 Fe–Fe (2.49 to 2.91 Å) and 21.9 Fe–Pt (2.56 to 2.91 Å) bonds per nm², for the two new faces together.", "The slab's two sides differ, so its energy and stress are their means, and any pair of numbers is in the order of the terminations.", "The slab is bare and stoichiometric. A learned potential (PET-OMat) chose its cut and starting positions, from which r²SCAN relaxed it, with its middle held. A reconstruction may have been missed, and no other thickness was tried.", "The values leave out spin–orbit coupling.", "The remaining notes are on the crystal's structure and ground state.", "r²SCAN can give a metal moments that are too large, or that the real one lacks, and can choose the wrong order."], "structure": {"cell": {"a": 4.123, "b": 8.865, "c": 4.116}, "sites": [["Fe", "2a", 0, 0, 0], ["Fe", "4i", 0, 0.3279, 0], ["Fe", "4j", 0, 0.17, 0.5], ["Pt", "2c", 0.5, 0, 0.5]], "relaxed_in": "r²SCAN", "starting_structure": "a calculated one from the Alexandria database", "slab": {"atoms": 18, "thickness_A": 12.3, "surface_cell": {"a": 4.12, "b": 4.89, "gamma": 65.1}}}, "values": {"mean_surface_energy_J_per_m2": 2.38, "work_function_eV": [4.88, 4.71], "mean_tensile_surface_stress_averaged_over_directions_N_per_m": 2.3, "outer_atoms_move_out_from_slab_middle_A": [{"Fe": 0.01, "Pt": -0.05}, {"Fe": -0.01}], "moment_within_spheres_of_topmost_atoms_μB": [{"Fe": 3.12, "Pt": 0.5}, {"Fe": 3.06, "Pt": 0.58}], "their_moment_within_spheres_in_the_crystal_μB": [{"Fe": 2.95, "Pt": 0.58}, {"Fe": 2.94, "Pt": 0.58}]}, "ground_state": {"method": "r²SCAN", "program": "dft", "energy_above_hull_meV_per_atom": 0, "magnetic_order": "ferromagnetic"}, "run_times": {"this_property": ["The learned potential PET-OMat, first guess at the structure, which DFT may not use (6 atoms): 8 s on 4 vCPUs (Intel Xeon).", "The learned potential PET-OMat, screening and relaxations of candidate slabs, 4 runs (at most 96 atoms): from 25 s (1 face) to 2.3 min (14 faces) on 16 vCPUs, summing to 3.9 min.", "r²SCAN relaxation in a fixed cell, 2 runs (18 atoms, 81 k-points, spin-polarised, cell with vacuum): 96 s (4 steps) and 4.1 min (5 steps) on 4 vCPUs (Intel Xeon 6975P-C).", "r²SCAN relaxation in a fixed cell, 2 runs (spin-polarised, cell with vacuum, 5 steps): 1.9 min (18 atoms, 72 k-points) and 1.9 min (36 atoms, 40 k-points) on 16 vCPUs.", "r²SCAN single point, 5 runs (spin-polarised): from 59 s (6 atoms, 3,136 k-points) to 4.7 min (18 atoms, 196 k-points, cell with vacuum) on 4 vCPUs, summing to 14 min.", "r²SCAN single point, 3 runs (spin-polarised): from 85 s (12 atoms, 1,512 k-points) to 4.3 min (36 atoms, 84 k-points, cell with vacuum) on 16 vCPUs (Intel Xeon), summing to 8.3 min.", "Together these used 5.5 vCPU-hours.", "These runs were for 4 cuts of its faces together."]}}